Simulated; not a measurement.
{"formula": "C14H14N2O6Sn", "space_group": "C2/c", "property": "effective masses", "method": {"name": "r²SCAN+rVV10 without spin–orbit coupling or phonons, as the bare bands' conductivity masses, averaged over each edge's carriers at 300 K", "program": "The DFT code and BoltzTraP2 26.3.1"}, "notes": ["A carrier's mass is the harmonic mean over directions.", "The distance to the next band is the least at one k-point, among the states within 0.1 eV of the edge.", "A density-of-states mass gives the effective density of states at 300 K, and can lie under the conductivity mass where a band isn't parabolic.", "Values are capped at 50 mₑ. A heavier mass is only rough, and the interpolation's noise can make it far too light.", "Coordinates of k are in the reciprocal axes of the conventional cell.", "The remaining notes are on the crystal's structure and ground state.", "In a crystal of molecules, the gap in r²SCAN+rVV10 was typically 35 to 45% narrower than by G₀W₀ in our tests."], "caution": "Some of these results are doubtful; see the notes after them.", "values": {"electron_mass_mₑ": 29, "electron_masses_by_direction_mₑ": {"at 6° from the normal to the bc plane": 21, "along b": 23, "at 6° from c": "over 50"}, "electron_density_of_states_mass_mₑ": 17, "effective_density_of_conduction_states_at_300_K_per_cm3": 1.7e+21, "conduction_bottom_at": "zone-boundary point k = (0.5, 0.5, 0)", "distance_to_the_next_conduction_band_eV": 0.0, "hole_mass_mₑ": 29, "hole_masses_by_direction_mₑ": {"along b": 17, "at 5° from the normal to the ab plane": 34, "at 5° from a": "over 50"}, "hole_density_of_states_mass_mₑ": 15, "effective_density_of_valence_states_at_300_K_per_cm3": 1.5e+21, "valence_top_at": "near k = (0.33, 0, 0)", "distance_to_the_next_valence_band_eV": 0.0}, "structure": {"cell": {"a": 9.101, "b": 13.156, "c": 12.755, "beta": 109.1}, "sites": [["N", "8f", 0.2008, 0.1197, 0.1759], ["H", "8f", 0.0474, 0.434, 0.5735], ["H", "8f", 0.0682, 0.1788, 0.8914], ["H", "8f", 0.1087, 0.1629, 0.4704], ["H", "8f", 0.1029, 0.4244, 0.3807], ["H", "8f", 0.1782, 0.0612, 0.4059], ["H", "8f", 0.1736, 0.0351, 0.6848], ["H", "8f", 0.2667, 0.184, 0.4183], ["Sn", "4e", 0, 0.1841, 0.25], ["C", "8f", 0.0513, 0.4192, 0.8991], ["C", "8f", 0.093, 0.319, 0.8857], ["C", "8f", 0.1356, 0.4974, 0.8747], ["C", "8f", 0.1585, 0.1429, 0.4064], ["C", "8f", 0.2192, 0.303, 0.8473], ["C", "8f", 0.2312, 0.3012, 0.1699], ["C", "8f", 0.2397, 0.0246, 0.1624], ["O", "8f", 0.014, 0.2408, 0.908], ["O", "8f", 0.1167, 0.3113, 0.2068], ["O", "8f", 0.1973, 0.125, 0.8522]], "relaxed_in": "r²SCAN+rVV10", "starting_structure": "a measured one from the Crystallography Open Database"}, "ground_state": {"method": "r²SCAN+rVV10", "program": "dft", "energy_above_hull_meV_per_atom": 212, "magnetic_order": "none"}, "notes_on_the_results": {"notes": ["Electrons, whose edge lies at the zone-boundary point k = (0.5, 0.5, 0): 20.8 mₑ at 6° from the normal to the bc plane, 23.1 along b and 75 at 6° from c, with a harmonic mean of 28.6. Their density-of-states mass, with all bands and valleys, is 16.7 mₑ. At the edge's own wavevector, the next band lies 0.06 eV higher. Among the states within 0.1 eV of the edge, that vertical distance falls to zero.", "Holes, whose edge lies at a point near k = (0.33, 0, 0): 16.9 mₑ along b, 34.1 at 5° from the normal to the ab plane and 70 at 5° from a, with a harmonic mean of 29.1. Their density-of-states mass, with all bands and valleys, is 15.3 mₑ. At the edge's own wavevector, the next band lies 0.05 eV lower. Among the states within 0.1 eV of the edge, that vertical distance falls to zero.", "HSE06 puts the valence top at Γ, so the holes' masses may differ from these.", "The remaining notes are on the crystal's structure and ground state.", "Its volume ends 7% smaller than in the measured structure from which it began. The calculation leaves out thermal and zero-point expansion."], "on_the_method": {"known_error": "We have no test on crystals of molecules or on bands as narrow as its electrons' and holes', whose masses depend strongly on the functional, and whose real carriers often hop as small polarons."}}, "run_times": {"this_property": ["r²SCAN+rVV10 single point with band energies, 5 runs (74 atoms, 12 k-points): from 12 s (bands at 32 k-points) to 4.8 min (bands at 320 k-points) on 16 vCPUs, summing to 9.6 min.", "BoltzTraP2, band interpolation and Boltzmann transport (74 atoms, 10 bands, 196 irreducible k-points): 3 s on 4 vCPUs (Intel Xeon).", "Together these used 2.6 vCPU-hours."]}}